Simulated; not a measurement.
{"formula": "TlAsO3", "space_group": "P-31c", "property": "spin–orbit splittings at the band edges", "method": {"name": "r²SCAN with spin–orbit coupling", "program": "dft", "known_error": "In our tests on 11 semiconductors with no atom heavier than tellurium, r²SCAN's split-off energies were typically 5% under the measured ones (in Carrier and Wei, arXiv:cond-mat/0403409), while its gaps are usually too narrow, and its spin splittings have had only one test against measurement (Sakano et al., arXiv:1205.3005)."}, "notes": ["The bands, and so the gap, were made self-consistent with spin–orbit coupling, with no atom moved.", "The crystal has an inversion, which with time reversal keeps every level twofold, so no band's spins are split.", "Coordinates of k are in the reciprocal axes of the conventional cell.", "The remaining notes are on the crystal's structure and ground state.", "The gap in r²SCAN+rVV10 is typically 20 to 30% too narrow, by our tests.", "With spin–orbit coupling a gap in r²SCAN+rVV10 is usually too narrow, so it needn't be nearer the real one than the gap without."], "structure": {"cell": {"a": 4.878, "c": 15.097}, "sites": [["Tl", "4f", "1/3", "2/3", 0.5728], ["As", "2a", 0, 0, 0.25], ["As", "2c", "1/3", "2/3", 0.25], ["O", "12i", 0.0488, 0.3333, 0.1816]], "relaxed_in": "r²SCAN+rVV10", "starting_structure": "a calculated one from the Alexandria database"}, "values": {"r²SCAN_gap_without_the_coupling_eV": 2.57, "r²SCAN_gap_with_the_coupling_eV": 2.43, "valence_top_at": "Γ", "conduction_bottom_at": "near k = (0.33, 0.33, 0.25)", "valence_spin_splitting_meV": 0, "valence_spin_splitting_coefficient_α_eV_Å": 0, "conduction_spin_splitting_meV": 0, "conduction_spin_splitting_coefficient_α_eV_Å": 0}, "ground_state": {"method": "r²SCAN+rVV10", "program": "dft", "energy_above_hull_meV_per_atom": 0, "magnetic_order": "none"}, "notes_on_the_results": {"notes": ["Without the coupling, neither edge is a threefold level that lies clear of the other bands, so no split-off energy is given."]}, "run_times": {"this_property": ["r²SCAN single point, 2 runs (20 atoms): 15 s (48 k-points) and 20 s (147 k-points) on 4 vCPUs (Intel Xeon).", "r²SCAN single point with band energies (20 atoms, 48 k-points, bands at 37 k-points): 9 s on 16 vCPUs (Intel Xeon).", "r²SCAN single point with band energies, 2 runs (20 atoms, 48 k-points): 16 s (bands at 20 k-points) and 16 s (bands at 6 k-points) on 4 vCPUs (Intel Xeon).", "r²SCAN+SOC single point with band energies (20 atoms, 48 k-points, with a search for the band edges over many further k-points): 22 s on 16 vCPUs (Intel Xeon).", "Together these used 13 vCPU-minutes."]}}